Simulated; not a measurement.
{"formula": "RbCrF5", "space_group": "Pmc2_1", "property": "Bader charges", "method": {"name": "r²SCAN+U (U = 1 eV on Cr), with Bader's analysis of the density", "program": "our DFT code", "known_error": "In our tests on over 100 crystals, our DFT code's and VASP's mean charges of an element differed by 0.01 e in the median, and by about 0.3 e at most, in perchlorates, where our DFT code's match a calculation with all the electrons."}, "notes": ["Sites are numbered by element in the order of the structure's list, and are given only where an element's atoms differ by 0.05 e or more.", "A Bader charge is not an oxidation state: in a salt it's usually smaller, and in an alloy it also counts how the atoms share the space.", "Our own script averages the atoms' charges, and gives any maximum of the density on a bond between two like atoms of a non-metal or metalloid to those atoms.", "The remaining notes are on the crystal's structure and ground state.", "In our tests on five chlorides and bromides, the gap in r²SCAN with a U was up to 1.5 eV too narrow. We have tested no fluoride, whose gap may be several eV too narrow.", "r²SCAN+U can choose the wrong magnetic order, or give one to a crystal that really has none."], "values": {"mean_charges_e": {"Rb": 0.94, "Cr": 2.32, "F": -0.65}, "charges_of_unlike_sites_e": {"F1": -0.62, "F2": -0.63, "F3": -0.62, "F4": -0.63, "F5": -0.64, "F6": -0.72, "F7": -0.65}, "mean_basin_volumes_Å3": {"Rb": 25.5, "Cr": 6.5, "F": 15.0}}, "structure": {"cell": {"a": 5.605, "b": 7.697, "c": 9.975}, "sites": [["Rb", "2a", 0, 0.122, 0], ["Rb", "2b", 0.5, 0.3772, 0.3492], ["Cr", "2a", 0, 0.4188, 0.6496], ["Cr", "2b", 0.5, 0.1167, 0.7451], ["F", "2a", 0, 0.2388, 0.5401], ["F", "2a", 0, 0.4425, 0.293], ["F", "2b", 0.5, 0.1516, 0.5705], ["F", "2b", 0.5, 0.154, 0.9212], ["F", "4c", 0.2275, 0.4601, 0.0672], ["F", "4c", 0.248, 0.295, 0.7509], ["F", "4c", 0.274, 0.0462, 0.2488]], "relaxed_in": "r²SCAN+U (U = 1 eV on Cr)", "starting_structure": "a calculated one from the Materials Project"}, "ground_state": {"method": "r²SCAN+U", "program": "our DFT code", "energy_above_hull_meV_per_atom": 0, "magnetic_order": "antiferromagnetic"}, "run_times": {"this_property": ["Our DFT code, r²SCAN+U single point with Bader charges (28 atoms, 90 k-points, spin-polarised): 65 s on 16 vCPUs (AMD EPYC)."]}}